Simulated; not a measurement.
{"formula": "Ba2FeNi2N2", "space_group": "Cmce", "property": "surface energy and work function", "of": {"face": "(0 0 1)", "terminations": ["Fe, with Ba at 0.66 Å beneath it as cut", "Ba, with N at 1.05 Å beneath it as cut"]}, "method": {"name": "r²SCAN on a slab", "program": "dft", "known_error": "In our r²SCAN tests on four faces of Fe and Ni, work functions were 0.25 to 1.0 eV too low, and Fe's mean surface energy matched measurement; other magnets' are untested."}, "notes": ["The slab was started in the crystal's magnetic order, and no other was tried at the face.", "The surface stress is rough: in our test on one face of a metal, it went from 0.8 to 1.9 N/m with the mesh and the thickness.", "The moments are sizes, for each element's outermost atoms, however deep those lie. Each is within a sphere whose radius is about 0.4 of its atom's shortest bond, so a change in that bond at the face changes the value by that alone.", "The slab's two sides differ, so its energy and stress are their means, and any pair of numbers is in the order of the terminations.", "The slab is bare and stoichiometric. A learned potential (PET-OMat) chose its cut and starting positions, from which r²SCAN relaxed it, with its middle held. A reconstruction may have been missed, and no other thickness was tried.", "The remaining notes are on the crystal's structure and ground state.", "r²SCAN can give a metal moments that are too large, or that the real one lacks, and can choose the wrong order."], "caution": "The crystal's structure or ground state is in some doubt; see the notes after the results.", "values": {"mean_surface_energy_J_per_m2": 0.87, "work_function_eV": [2.92, 1.34], "mean_tensile_surface_stress_averaged_over_directions_N_per_m": 1.6, "outer_atoms_move_out_from_slab_middle_A": [{"Fe": -0.19}, {"Ba": -0.07}], "moment_within_spheres_of_topmost_atoms_μB": [{"Fe": 2.71, "Ni": 0.44}, {"Fe": 2.43, "Ni": 0.51}], "their_moment_within_spheres_in_the_crystal_μB": [{"Fe": 2.45, "Ni": 0.33}, {"Fe": 2.45, "Ni": 0.33}]}, "structure": {"cell": {"a": 7.121, "b": 10.426, "c": 7.506}, "sites": [["Ba", "8f", 0, 0.1663, 0.4126], ["Fe", "4a", 0, 0, 0], ["Ni", "8e", 0.25, 0.4239, 0.25], ["N", "8f", 0, 0.0745, 0.7733]], "relaxed_in": "r²SCAN", "starting_structure": "a calculated one, made by putting other elements into a structure from the Materials Project or the Crystallography Open Database and relaxing it with the learned potential PET-OMat", "slab": {"atoms": 56, "thickness_A": 15.0, "surface_cell": {"a": 7.12, "b": 10.43, "gamma": 90.0}}}, "ground_state": {"method": "r²SCAN", "program": "dft", "energy_above_hull_meV_per_atom": 64, "magnetic_order": "antiferromagnetic"}, "notes_on_the_results": {"notes": ["The cut breaks 10.8 Ba–Ni (3.24 Å), 5.4 Ba–Fe (3.54 to 3.55 Å), 5.4 Ba–N (2.87 Å), 5.4 Fe–Ni (2.71 Å) and 2.7 Fe–N (1.87 Å) bonds per nm², for the two new faces together.", "Another cut of this face gives 0.86 J/m².", "The remaining notes are on the crystal's structure and ground state.", "The crystal's relaxation began in space group Aea2 with 14 atoms in the primitive cell, and ended within 0.03 Å of the higher symmetry of space group Cmce.", "Without a U, r²SCAN may turn an insulating nitride with moments into a metal: in our tests HSE06 opened a gap of over 0.3 eV in 12 of 40 such metals."]}, "run_times": {"this_property": ["The learned potential PET-OMat, first guess at the structure, which DFT may not use (28 atoms): 10 s on 4 vCPUs (AMD EPYC).", "The learned potential PET-OMat, screening and relaxations of candidate slabs, 4 runs: from 1.7 min (at most 96 atoms, 1 face) to 7.9 min (at most 96 atoms, 8 faces) on 16 vCPUs, summing to 17 min.", "r²SCAN relaxation in a fixed cell, 5 runs (spin-polarised, cell with vacuum): from 2.2 min (28 atoms, 30 k-points, 10 steps) to 12 min (56 atoms, 15 k-points, 7 steps) on 16 vCPUs, summing to 43 min.", "r²SCAN single point, 8 runs (spin-polarised): from 71 s (28 atoms, 432 k-points) to 12 min (56 atoms, 40 k-points, cell with vacuum) on 16 vCPUs (AMD EPYC), summing to 39 min.", "r²SCAN single point with band energies (56 atoms, 40 k-points, bands at 17 k-points, spin-polarised, cell with vacuum): 15 min on 16 vCPUs (AMD EPYC).", "Together these used 30 vCPU-hours.", "These runs were for 5 cuts of its faces together."]}}